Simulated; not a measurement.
{"formula": "Hf2Te3Se", "space_group": "P-3m1", "property": "electric field gradients and quadrupole couplings", "method": {"name": "r²SCAN+rVV10", "program": "dft", "known_error": "In our tests on 74 crystals, 83 quadrupole couplings of various elements lay typically 10% from the measured ones, and within 25% four times in five, though small ones can be far off."}, "notes": ["The gradients are for atoms at rest. Vzz is the tensor's principal value of largest size. A coupling is the size of eQVzz/h, for the isotope's tabulated quadrupole moment Q (Stone, IAEA, INDC(NDS)-0833, 2021). A site's number counts its element's sites in the structure's order.", "Spin–orbit coupling is left out, which can move the gradients at and beside Hf and Te. In our tests it moved some heavy elements' by next to nothing, and Bi's in Bi₂Se₃ by over half."], "caution": "Some of these results are doubtful; see the notes after them.", "values": {"sites": {"Hf1": {"Vzz_1e21_V_per_m2": -11.8, "asymmetry": 0.0, "Vzz_axis": "along c", "isotope": "177Hf", "quadrupole_coupling_size_MHz": 961, "highest_NQR_line_MHz": 206}, "Hf2": {"Vzz_1e21_V_per_m2": -7.68, "asymmetry": 0.79, "Vzz_axis": "along c", "isotope": "177Hf", "quadrupole_coupling_size_MHz": 626, "highest_NQR_line_MHz": 125}, "Te": {"Vzz_1e21_V_per_m2": -1.75, "asymmetry": 0.44}, "Se": {"Vzz_1e21_V_per_m2": -2.56, "asymmetry": 0.0}}}, "structure": {"cell": {"a": 7.824, "c": 6.712}, "sites": [["Hf", "1a", 0, 0, 0], ["Hf", "3e", 0.5, 0, 0], ["Te", "6i", 0.1666, 0.8334, 0.2654], ["Se", "2d", "1/3", "2/3", 0.7825]], "relaxed_in": "r²SCAN+rVV10", "starting_structure": "a calculated one from the Alexandria database"}, "ground_state": {"method": "r²SCAN+rVV10", "program": "dft", "energy_above_hull_meV_per_atom": 11, "magnetic_order": "none"}, "notes_on_the_results": {"notes": ["At Te and Se, a coarser mesh of k-points may change the gradient by up to a quarter, or by 0.04 × 10²¹ V/m² where it is small.", "The remaining notes are on the crystal's structure and ground state.", "The ground state's bands, in r²SCAN+rVV10, touch or overlap only slightly, and that functional can close a real gap.", "Spin–orbit coupling takes the ground state's density of states at the Fermi level from 0.07 to 0.11 per eV per atom."]}, "run_times": {"this_property": ["r²SCAN+rVV10 single point with electric field gradients, 2 runs (12 atoms): 20 s (384 k-points) and 24 s (640 k-points) on 16 vCPUs (Intel Xeon)."]}}